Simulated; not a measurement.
{"formula": "CaFeSi2O6", "space_group": "C2/c", "property": "a calculation that gave no result", "of": {"calculation": "a core-hole calculation", "settings": {"element": "O", "functional": "r2scan+u"}}, "method": {"name": "a core-hole calculation in r²SCAN+U, for the crystal as relaxed in r²SCAN+U (U = 2.5 eV on Fe)", "program": "dft"}, "notes": ["The remaining notes are on the crystal's structure and ground state.", "In our tests on oxides, the gap in r²SCAN with a U missed measured ones by 0.5 eV on average, and was about as often too wide as too narrow.", "r²SCAN+U can choose the wrong magnetic order, or give one to a crystal that really has none."], "structure": {"cell": {"a": 9.848, "b": 9.034, "c": 5.256, "beta": 104.67}, "sites": [["Ca", "4e", 0, 0.1999, 0.25], ["Fe", "4e", 0, 0.5912, 0.25], ["Si", "8f", 0.2117, 0.0926, 0.7658], ["O", "8f", 0.1199, 0.4085, 0.1546], ["O", "8f", 0.1359, 0.2461, 0.6751], ["O", "8f", 0.1499, 0.0197, 0.006]], "relaxed_in": "r²SCAN+U (U = 2.5 eV on Fe)", "starting_structure": "a measured one from the Crystallography Open Database"}, "ground_state": {"method": "r²SCAN+U", "program": "dft", "energy_above_hull_meV_per_atom": 0, "magnetic_order": "antiferromagnetic"}, "notes_on_the_results": {"notes": ["The DFT code gave no binding energy, since with the hole the supercell's moments or occupations changed by more than it allows for a hole."]}, "run_times": {"this_calculation": ["r²SCAN+U single point (40 atoms, 10 k-points, spin-polarised): 24 s on 4 vCPUs (AMD EPYC).", "PBEsol+U DFPT permittivity and Born charges with their ground state (40 atoms, 24 k-points, 48-point k-mesh for the field's response in a reduced basis, spin-polarised): 7.0 min on 16 vCPUs (AMD EPYC).", "pydefect, image-charge correction: 2 s on 4 vCPUs (AMD EPYC).", "r²SCAN+U ΔSCF core-level binding energy from a ground state and a core-hole run, with its final state rejected (80 atoms, 5 k-points, spin-polarised): 4.9 min on 16 vCPUs (AMD EPYC).", "Together these used 3.2 vCPU-hours."]}}